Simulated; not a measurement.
{"formula": "MnTe2O5", "space_group": "P4_2/nbc", "property": "magnetic ordering temperature, exchange couplings and magnons", "method": {"name": "r²SCAN+U (U = 1.7 eV on Mn) fit to collinear orders' energies, with a classical Monte Carlo", "program": "The DFT code and UppASD 6.0.2", "known_error": "On oxides and fluorides with a U it was mostly too low, and came within a quarter of the measured ordering temperature for 7 of 9 in our first test but only 1 of 11 in a second, where it gave 0.1 to 2 times the measured one, and it was far too high for a ferromagnetic iodide."}, "notes": ["The couplings are from the energies of collinear orders, with the relaxed crystal held. 12 runs were made, in cells of up to 128 atoms. The k-meshes have 8 to 18 points.", "The magnons are from linear spin-wave theory without anisotropy.", "The Curie–Weiss temperature is much rougher than an ordering temperature, and can have the wrong sign where couplings compete.", "A coupling's neighbours are the number of such pairs that an atom of its first site has, on average.", "With the same couplings, quantum spins S would have mean-field and Curie–Weiss temperatures (S + 1)/S times as large as these classical ones.", "With a U the couplings and magnons may still be too strong. Classical spins order too low, which can hide that in the temperature.", "An element's sites are numbered as they come in the structure.", "The values leave out spin–orbit coupling.", "The remaining notes are on the crystal's structure and ground state.", "In our tests on oxides of divalent Mn or Ni, the gap in r²SCAN with a U was mostly too narrow, by up to 1.8 eV.", "r²SCAN+U can choose the wrong magnetic order, or give one to a crystal that really has none."], "values": {"neel_temperature_K": 16, "mean_field_temperature_K": 20, "curie_weiss_temperature_K": -12, "model_keeps_the_order": true, "magnon_bandwidth_meV": 2.7, "fastest_magnon_speed_km_per_s": 1.1, "slowest_magnon_speed_km_per_s": 0.8, "mean_spins_with_what_they_induce_μB": {"Mn1": 5.0, "Mn2": 5.0}, "chief_couplings": [{"pair": "Mn1–Mn2", "distance_Å": 3.24, "neighbours": 2, "spins": "parallel", "J_meV": 0.62}, {"pair": "Mn1–Mn2", "distance_Å": 7.03, "neighbours": 4, "spins": "opposed", "J_meV": -0.46}, {"pair": "Mn1–Mn2", "distance_Å": 7.03, "neighbours": 4, "spins": "opposed", "J_meV": -0.43}, {"pair": "Mn1–Mn1", "distance_Å": 6.23, "neighbours": 4, "spins": "opposed", "J_meV": -0.26}, {"pair": "Mn1–Mn1", "distance_Å": 6.48, "neighbours": 2, "spins": "parallel", "J_meV": -0.2}, {"pair": "Mn2–Mn2", "distance_Å": 6.23, "neighbours": 4, "spins": "opposed", "J_meV": -0.06}, {"pair": "Mn2–Mn2", "distance_Å": 6.48, "neighbours": 2, "spins": "parallel", "J_meV": 0.02}]}, "structure": {"origin_choice": 2, "cell": {"a": 8.814, "c": 12.967}, "sites": [["Mn", "4a", 0.25, 0.25, 0], ["Mn", "4c", 0.25, 0.25, 0.25], ["Te", "16k", 0.0381, 0.5643, 0.117], ["O", "8j", 0.5537, 0.5537, 0.25], ["O", "16k", 0.0248, 0.1242, 0.952], ["O", "16k", 0.1024, 0.17, 0.3655]], "relaxed_in": "r²SCAN+U (U = 1.7 eV on Mn)", "starting_structure": "a measured one from the Crystallography Open Database"}, "ground_state": {"method": "r²SCAN+U", "program": "dft", "energy_above_hull_meV_per_atom": 3, "magnetic_order": "antiferromagnetic"}, "notes_on_the_results": {"notes": ["They are fitted to E = −Σ J e·e over pairs of unit vectors, so a positive J favours parallel spins. There are 7 couplings, out to 7.0 Å, which take in those of longer bonds. The fit misses the energies by 0.01 meV per spin, where those energies span 4.8 meV per spin.", "All of one atom's couplings add up to: Mn1 +5.42, Mn2 +5.06 meV. In such a sum each counts as positive where it favours this order. In the model, parallel spins lie 4.2 meV per spin above this order, with the structure held.", "In the model this order is stable against every small turn, so no spiral, canting or other order lies lower."]}, "run_times": {"this_property": ["r²SCAN+U single point, 12 runs (spin-polarised): from 15 s to 1.7 min (both of those: 64 atoms, 18 k-points) on 16 vCPUs, summing to 8.0 min.", "UppASD, classical Heisenberg Monte Carlo temperature scan with the model's ground state and spin waves (8 spins and 64 couplings per cell, supercells of some thousands of spins): 19 s on 16 vCPUs (AMD EPYC).", "Together these used 2.2 vCPU-hours."]}}